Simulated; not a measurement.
{"formula": "Mg2ZnTe3", "space_group": "Cc", "property": "point defect", "of": {"defect": "Mg on Zn's site"}, "method": {"name": "r²SCAN+rVV10 supercell at one k-point, searched from several starting structures in PBEsol, corrected for its size, and set against HSE06's band edges", "program": "VASP 6.6.1, with our DFT code for the band edges and the permittivity, and pydefect 0.10.1 for the correction", "known_error": "This sort of defect wasn't checked systematically, but donors' levels deeper than 0.1 eV were 0.4 eV from measured ones on average, and anion vacancies' 0.6 eV; formation energies were 0.5 eV off for Schottky and Frenkel pairs, nearly all in halides, and a like calculation of neutral oxygen vacancies was 0.8 eV off."}, "notes": ["Charges from +2 to −2 were calculated, in a supercell of 48 atoms whose images lie 11.8 Å apart. There, at one mean-value k-point, away from Γ, VASP relaxed 15 defect structures with PBEsol, and then, with r²SCAN+rVV10, the best at each charge that the defect held. A relaxation stops, often at its first step in the second functional, once it is predicted to gain under 4 meV more in the first or 8 meV in the second, and that gain is counted. One that runs out of steps may have up to 50 meV left. The size correction (after Kumagai and Oba) uses a static permittivity of 8.2.", "An electron that might trap itself beside it wasn't sought. Only the nearest neighbours are listed, so longer bonds may be left out. HSE06 often makes so wide a gap too narrow, by a few tenths of an eV or, in the widest, by over 2 eV, so levels may lie further from one edge or both than is given, and one just inside the true gap may be missed. The edges' error also passes into the formation energies of charged states, and of those with a shallow or localised carrier.", "The remaining notes are on the crystal's structure and ground state.", "The gap in r²SCAN+rVV10 is typically 20 to 30% too narrow, by our tests.", "With spin–orbit coupling a gap in r²SCAN+rVV10 is usually too narrow, so it needn't be nearer the real one than the gap without."], "values": {"host_band_gap_eV": 2.93, "stable_charges": [0], "transition_levels": [], "formation_energy_with_fermi_level_at_valence_band_top_eV": {"0": -0.03}, "formation_energy_with_fermi_level_in_mid_gap_eV": -0.03, "growth_for_these_energies": {"favours_the_defect": "most", "chemical_potentials_from_elements_at_0_K_eV": {"Mg": -0.99, "Zn": 0.0}, "in_equilibrium_with": ["the phases into which the crystal would decompose, in its place", "solid MgTe from the Materials Project", "solid ZnTe from the Materials Project"]}}, "structure": {"cell": {"a": 7.737, "b": 13.444, "c": 7.714, "beta": 109.17}, "sites": [["Mg", "4a", 0, 0.0841, 0], ["Mg", "4a", 0.0006, 0.253, 0.5006], ["Zn", "4a", 0.0012, 0.4199, 0.0014], ["Te", "4a", 0.3633, 0.4159, 0.1189], ["Te", "4a", 0.3799, 0.2421, 0.6199], ["Te", "4a", 0.3824, 0.077, 0.1364]], "relaxed_in": "r²SCAN+rVV10", "starting_structure": "a calculated one from the Alexandria database"}, "ground_state": {"method": "r²SCAN+rVV10", "program": "our DFT code", "energy_above_hull_meV_per_atom": 14, "magnetic_order": "none"}, "notes_on_the_results": {"notes": ["Aligned by the mean electrostatic potential, HSE06's valence-band top lies 0.27 eV below r²SCAN+rVV10's, and its conduction-band bottom 0.06 eV above r²SCAN+rVV10's, whose gap is 2.59 eV with the supercell's settings. These values leave out spin–orbit coupling, which narrows the ground state's gap by 0.25 eV. Unless it is said below, a deep level stays put while those edges move, so its depth changes by that edge's shift.", "The defect is neutral at every Fermi level, with no level in the gap.", "At a charge of 0, it has 4 Te at 2.78 Å, where Zn had 4 Te at 2.65 Å.", "These energies put the crystal 14 meV per atom above its competing phases of other formulas, which is within the functional's error, so it is taken as level with them, which narrows the chemical potentials' range or fixes them.", "When neutral it costs about nothing, so it mixes freely with the host."]}, "run_times": {"this_property": ["Our DFT code, r²SCAN single point, 2 runs (12 atoms): 28 s (3×3×3 k-mesh) and 40 s (5×5×5 k-mesh) on 4 vCPUs.", "Our DFT code, r²SCAN single point with band energies, 3 runs (12 atoms): from 17 s (4×4×4 k-mesh, bands at 4 k-points) to 2.6 min (3×3×3 k-mesh, bands at 80 k-points) on 4 vCPUs, summing to 3.2 min.", "Our DFT code, HSE06 single point with band energies (12 atoms, 3×3×3 k-mesh, bands at 3 k-points): 75 s on 16 vCPUs (AMD EPYC).", "Our DFT code, r²SCAN DFPT Γ-point phonons, permittivity and Born charges with their ground state (12 atoms, 36 k-points, further k-points of its own for the field's response): 8.8 min on 4 vCPUs (Intel Xeon Platinum 8259CL).", "pydefect, finite-size charge corrections, 14 runs: 2 to 3 s each on 4 vCPUs (AMD EPYC), summing to 39 s.", "Its runs, timed or not, include those on the perfect crystal, and any on an element, but not those behind its hull of competing phases."]}}